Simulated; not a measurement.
{"formula": "Ti4GaC2", "space_group": "Cmcm", "property": "phonon spectrum", "method": {"name": "harmonic phonons by finite displacements in r²SCAN", "program": "The DFT code for the forces and phonopy 4.13 for the interpolation, with our own scripts for the force constants and sums", "known_error": "In our tests on crystals that r²SCAN makes metals without moments, the entropy at 298 K was typically 2% from the measured one and at worst 13% too low (13 crystals), the highest optical frequency at Γ, without any longitudinal shift, typically 4% and at worst 14% (14), and the zone's boundary wasn't tested."}, "notes": ["The force constants are from frozen waves at 12 distinct wavevectors, on a superlattice that is at least 14 Å across.", "The k-mesh stands for a supercell 44 Å across, and not the 48 or more that we aim at in a metal, to keep within our limits on one calculation's memory and time.", "The electrons are smeared by 0.15 eV, which weakens any anomaly that comes from the Fermi surface.", "The sums over the modes are given whether or not the crystal survives to each temperature, and leave out anharmonicity, thermal expansion and the electrons' part.", "The k-points can move a metal's low modes far: in our tests a denser mesh raised one by half in one metal, and made a large imaginary one real in another.", "An instability that the Fermi surface causes between the calculated wavevectors could be missed, as could a weak one to a uniform strain.", "The Debye temperature is that of a Debye spectrum with the same mean frequency, and can lie far from the usual one, which rests on the sound waves.", "The dispersion's lines are in the reciprocal axes of the conventional cell, and run from Γ up to the wave that doubles the primitive cell. A point with * is interpolated, which is least sure for the lowest branches, and can make a real mode imaginary.", "Wavevectors q are in the reciprocal axes of the conventional cell. After ≡ comes the shortest equivalent one."], "values": {"has_imaginary_modes": false, "highest_frequency_cm-1": 631, "optical_frequencies_at_gamma_cm-1": [105, 139, 141, 147, 155, 174, 199, 201, 206, 222, 225, 229, 237, 246, 250, 257, 263, 267, 282, 284, 292, 300, 319, 351, 357, 364, 380, 542, 552, 555, 563, 565, 575, 583, 586, 588, 594, 623, 631], "frequencies_at_zone_boundary_cm-1": {"q = (0, 0, 1/2)": [64, 64, 78, 78, 107, 107, 159, 159, 185, 185, 210, 210, 222, 222, 240, 240, 241, 241, 259, 259, 274, 274, 293, 293, 307, 307, 355, 355, 373, 373, 547, 547, 561, 561, 565, 565, 587, 587, 593, 593, 628, 628], "q = (1, 0, 1/2) ≡ (0, 1, 1/2)": [99, 99, 148, 148, 156, 156, 163, 163, 185, 185, 199, 199, 201, 201, 226, 226, 252, 252, 257, 257, 277, 277, 294, 294, 304, 304, 316, 316, 369, 369, 505, 505, 566, 566, 568, 568, 580, 580, 590, 590, 613, 613], "q = (1, 0, 0) ≡ (0, 1, 0)": [102, 107, 144, 149, 149, 160, 161, 166, 167, 189, 193, 194, 199, 221, 226, 228, 238, 241, 269, 274, 276, 279, 283, 291, 302, 305, 313, 320, 364, 374, 500, 509, 565, 566, 568, 574, 579, 582, 586, 586, 598, 624], "q = (1/2, 1/2, 0)": [114, 135, 149, 157, 160, 161, 205, 209, 228, 228, 229, 232, 242, 252, 256, 257, 259, 267, 276, 276, 277, 282, 285, 312, 313, 326, 353, 358, 362, 367, 528, 540, 540, 564, 566, 570, 579, 588, 598, 603, 617, 622], "q = (1/2, 1/2, 1/2)": [124, 124, 152, 152, 162, 162, 207, 207, 225, 225, 235, 235, 250, 250, 256, 256, 266, 266, 271, 271, 277, 277, 300, 300, 320, 320, 357, 357, 364, 364, 534, 534, 550, 550, 566, 566, 588, 588, 601, 601, 620, 620]}, "dispersion_cm-1": {"(ζ, 0, 0)": {"ζ = 0": [0, 0, 0, 105, 139, 141, 147, 155, 174, 199, 201, 206, 222, 225, 229, 237, 246, 250, 257, 263, 267, 282, 284, 292, 300, 319, 351, 357, 364, 380, 542, 552, 555, 563, 565, 575, 583, 586, 588, 594, 623, 631], "ζ = 1/2*": [132, 133, 143, 146, 161, 161, 206, 209, 217, 227, 234, 240, 247, 248, 251, 260, 263, 267, 269, 269, 279, 289, 294, 305, 313, 326, 352, 359, 361, 368, 528, 541, 541, 564, 566, 570, 579, 587, 599, 603, 618, 621], "ζ = 1": [102, 107, 144, 149, 149, 160, 161, 166, 167, 189, 193, 194, 199, 221, 226, 228, 238, 241, 269, 274, 276, 279, 283, 291, 302, 305, 313, 320, 364, 374, 500, 509, 565, 566, 568, 574, 579, 582, 586, 586, 598, 624]}, "(0, ζ, 0)": {"ζ = 0": [0, 0, 0, 105, 139, 141, 147, 155, 174, 199, 201, 206, 222, 225, 229, 237, 246, 250, 257, 263, 267, 282, 284, 292, 300, 319, 351, 357, 364, 380, 542, 552, 555, 563, 565, 575, 583, 586, 588, 594, 623, 631], "ζ = 1/2*": [67, 87, 110, 113, 132, 151, 153, 164, 182, 190, 192, 197, 222, 224, 225, 234, 235, 250, 257, 269, 273, 279, 285, 300, 302, 311, 332, 333, 366, 378, 520, 528, 559, 563, 567, 580, 582, 584, 585, 590, 611, 628], "ζ = 1": [102, 107, 144, 149, 149, 160, 161, 166, 167, 189, 193, 194, 199, 221, 226, 228, 238, 241, 269, 274, 276, 279, 283, 291, 302, 305, 313, 320, 364, 374, 500, 509, 565, 566, 568, 574, 579, 582, 586, 586, 598, 624]}, "(0, 0, ζ)": {"ζ = 0": [0, 0, 0, 105, 139, 141, 147, 155, 174, 199, 201, 206, 222, 225, 229, 237, 246, 250, 257, 263, 267, 282, 284, 292, 300, 319, 351, 357, 364, 380, 542, 552, 555, 563, 565, 575, 583, 586, 588, 594, 623, 631], "ζ = 1/4*": [33, 40, 57, 91, 113, 143, 149, 168, 168, 196, 205, 208, 220, 227, 232, 238, 244, 248, 258, 261, 269, 280, 286, 298, 298, 316, 352, 357, 368, 378, 543, 551, 556, 564, 565, 569, 587, 588, 588, 594, 625, 630], "ζ = 1/2": [64, 64, 78, 78, 107, 107, 159, 159, 185, 185, 210, 210, 222, 222, 240, 240, 241, 241, 259, 259, 274, 274, 293, 293, 307, 307, 355, 355, 373, 373, 547, 547, 561, 561, 565, 565, 587, 587, 593, 593, 628, 628]}}, "density_of_states": {"bin_width_cm-1": 40, "percent_of_modes": [0, 1, 3, 10, 7, 13, 16, 11, 7, 4, 0, 0, 1, 6, 17, 5]}, "mean_frequency_cm-1": 336, "mean_frequency_by_element_cm-1": {"Ti": 267, "Ga": 181, "C": 552}, "debye_temperature_of_the_mean_frequency_K": 645, "widest_gap_cm-1": 120, "branch_groups": [{"branches": 30, "range_cm-1": [0, 380], "kinetic_energy_percent": {"Ti": 77, "Ga": 20}}, {"branches": 12, "range_cm-1": [500, 631], "kinetic_energy_percent": {"C": 93}}], "zero_point_energy_meV_per_atom": 62.5, "vibrational_free_energy_meV_per_atom": {"50 K": 62, "100 K": 61, "200 K": 53, "298 K": 38, "600 K": -48, "1000 K": -217}, "vibrational_entropy_J_per_K_mol_atoms": {"50 K": 0.6, "100 K": 3.7, "200 K": 11.8, "298 K": 19.0, "600 K": 34.3, "1000 K": 46.5}, "isochoric_heat_capacity_J_per_K_mol_atoms": {"50 K": 1.9, "100 K": 7.7, "200 K": 15.8, "298 K": 19.7, "600 K": 23.4, "1000 K": 24.4}, "isochoric_specific_heat_at_298_K_J_per_g_K": 0.484, "mean_on_site_force_constant_N_per_m": {"Ti": 223, "Ga": 151, "C": 222}, "rms_displacement_along_one_axis_at_298_K_Å": {"Ti": 0.059, "Ga": 0.068, "C": 0.063}, "rms_displacement_along_one_axis_at_0_K_Å": {"Ti": 0.039, "Ga": 0.039, "C": 0.052}, "rms_displacement_by_axis_at_298_K_Å": {"Ti": {"a": 0.059, "b": 0.059, "c": 0.06}, "Ga": {"a": 0.069, "b": 0.066, "c": 0.069}, "C": {"a": 0.061, "b": 0.064, "c": 0.065}}}, "structure": {"cell": {"a": 3.151, "b": 10.484, "c": 11.01}, "sites": [["Ti", "4a", 0, 0, 0], ["Ti", "4c", 0, 0.4163, 0.25], ["Ti", "8f", 0, 0.259, 0.6043], ["Ga", "4c", 0, 0.1106, 0.25], ["C", "8f", 0, 0.3652, 0.0593]], "relaxed_in": "r²SCAN", "starting_structure": "a calculated one from the Alexandria database"}, "ground_state": {"method": "r²SCAN", "program": "dft", "energy_above_hull_meV_per_atom": 36, "magnetic_order": "none"}, "notes_on_the_results": {"notes": ["The zone's boundary is listed only where a wave doubles the cell. The softest mode there has 65% of its kinetic energy on Ti and 27% on Ga, and moves the atoms mostly along b."]}, "run_times": {"this_property": ["r²SCAN single point, 74 runs: from 30 s (14 atoms, 384 k-points) to 24 min (42 atoms, 128 k-points) on 4 vCPUs, summing to 6.6 h.", "r²SCAN single point, 34 runs (84 atoms, 64 k-points): 3.5 to 9.6 min each on 16 vCPUs, summing to 3.5 h.", "r²SCAN single point, 8 runs: from 4 s (28 atoms, 192 k-points) to 13 s (84 atoms, 64 k-points) on one H100 GPU, summing to 85 s.", "phonopy, phonon spectrum and thermal properties from given force constants (14 atoms): 3 s on 4 vCPUs (AMD EPYC).", "phonopy, phonon density of states from given force constants (14 atoms): 2 s on 4 vCPUs (AMD EPYC).", "phonopy, phonon dispersion from given force constants (14 atoms): 2 s on 4 vCPUs (AMD EPYC).", "Together these used 82 vCPU-hours and 85 s of an H100."]}}